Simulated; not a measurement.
{"formula": "Pd2TeSe2", "space_group": "P2_1/m", "property": "orbital make-up of the electronic states", "method": {"name": "r²SCAN, with Löwdin's projections of the states", "program": "our DFT code", "known_error": "In our tests on 61 crystals, our DFT code and VASP agreed within 0.05 eV on a centre and 1 point on a share nine times in ten, but another choice of orbitals often changes a share by 10 to 60% of itself, and typically moves a centre by 0.1 eV, or by 0.3 for an early metal's d and 0.7 for a metal's p."}, "notes": ["Our DFT code projects the states on free atoms' orbitals, made orthogonal by Löwdin's method, and our own script averages over energy, so counts and shares are approximate.", "A shell's centre is the mean energy of the middle 80% of its filled states, over all its element's atoms, and its marks are the means around their 10% and 90% points. Its count includes its share of the bonds, so a formally empty shell has one too.", "Energies are from the Fermi level, and states are counted down to −12 eV, or −17 for Te 5s, Te 5p and Se 4p. A shell may have gaps between its marks, so its centre is a mean and needn't be a level. Weight in a distant band can pull a mark far out, and the centre too.", "Densities of states are of both spins, and are converged to about 5%, except beside narrow peaks and in dips. Those at the Fermi level are averaged over about 0.1 eV, so beside a steep edge they take in its tail.", "The rest of the states lies in shells that aren't named, such as most elements' outer s, or in no orbital, as between the atoms. Most metals' empty p shells aren't projected on, so their neighbours' counts and shares take in part of that weight.", "These states are calculated without spin–orbit coupling, which would split Se 4p and Te 5p."], "values": {"filled_shells": {"Pd 4d": {"electrons_per_atom": 9.1, "centre_eV": -3.19, "lower_mark_eV": -5.1, "upper_mark_eV": -1.4}, "Te 5s": {"electrons_per_atom": 1.8, "centre_eV": -11.89, "lower_mark_eV": -12.8, "upper_mark_eV": -6.6}, "Te 5p": {"electrons_per_atom": 4.1, "centre_eV": -3.73, "lower_mark_eV": -6.0, "upper_mark_eV": -1.0}, "Se 4p": {"electrons_per_atom": 4.2, "centre_eV": -3.73, "lower_mark_eV": -6.1, "upper_mark_eV": -0.8}}, "states_at_the_fermi_level_per_eV_per_atom": 0.46, "mean_states_per_eV_per_atom_in_ranges_from_the_fermi_level": {"−1.5 to 0 eV": 0.63, "−0.3 to 0 eV": 0.51, "0 to 0.3 eV": 0.47, "0 to 1.5 eV": 0.49}, "shares_at_the_fermi_level_percent": {"Se 4p": 40, "Pd 4d": 36, "Te 5p": 15, "Te 5s": 2, "the rest": 6}, "states_at_the_fermi_level_per_eV_per_atom_of_its_element": {"Pd 4d": 0.42, "Te 5s": 0.048, "Te 5p": 0.35, "Se 4p": 0.46}}, "structure": {"cell": {"a": 6.909, "b": 3.949, "c": 8.742, "beta": 109.01}, "sites": [["Pd", "2e", 0.0698, 0.25, 0.399], ["Pd", "2e", 0.7365, 0.25, 0.9918], ["Te", "2e", 0.0049, 0.25, 0.8323], ["Se", "2e", 0.4963, 0.25, 0.1591], ["Se", "2e", 0.7197, 0.25, 0.4495]], "relaxed_in": "r²SCAN", "starting_structure": "a calculated one from the Alexandria database"}, "ground_state": {"method": "r²SCAN", "program": "our DFT code", "energy_above_hull_meV_per_atom": 119, "magnetic_order": "none"}, "notes_on_the_results": {"notes": ["Within 1.5 eV of the Fermi level the density of states, per eV and atom and averaged over about 0.1 eV, is highest (0.88) at −1.15 eV. Within 1.5 eV of the Fermi level it is lowest (0.25) at the upper end of that range."]}, "run_times": {"this_property": ["Our DFT code, r²SCAN single point with density of states (10 atoms, 270 k-points, 1,360-point k-mesh for the density of states): 29 s on 16 vCPUs (AMD EPYC)."]}}